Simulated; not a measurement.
{"series": "Responses to fields and strains: ZrO2 with n Ge on cation sites and n Ti on cation sites, in a cell of 32 formula units, stress-free", "what_changes": "the number n", "about": "These values are gathered from the members' own records, and the series may have further members that aren't given here. A pair of members is compared in the methods that have both. The methods disagree on it if two put it in opposite orders, each by more than any stated margin, and it's otherwise too close to tell if one is within that margin. Signs are counted likewise. A percentage is null where the mean size is within the margin. Agreement between methods doesn't show that they're right.", "quantities": [{"quantity": "the polar phase's mean static permittivity", "methods_and_checks": ["DFT, for one domain at 0 K, from structures that the learned potential PET-MAD proposed. Each functional has its own relaxations. Against measurements, the static permittivity of stress-free cells in r²SCAN+rVV10 had errors of −31 to +145% (8 values) in HfO2 and its alloys and −11 to +27% (6 values) in ZrO2 and its alloys."], "members": [{"member": "n = 0 (Zr32O64)", "r²SCAN+rVV10": 25.0, "r²SCAN": 25.8, "PBEsol": 26.4, "LDA": 24.5, "HSE06": 24.8}, {"member": "n = 1 (Zr30GeTiO64)", "r²SCAN+rVV10": 27.5, "r²SCAN": 28.3, "PBEsol": 28.8, "LDA": 26.5, "HSE06": 27.2}, {"member": "n = 2 (Zr28Ge2Ti2O64)", "note": "In r²SCAN+rVV10, r²SCAN and HSE06 the polar cell lies 34 to 37% of the way from the pure phase to the tetragonal phase, so its piezoelectric constants can be far from an undistorted one's. The polar phase's ions don't respond linearly to fields of ±1 MV/cm in r²SCAN+rVV10, so its linear values may hold only for much smaller ones.", "r²SCAN+rVV10": 33.8, "r²SCAN": 33.3, "PBEsol": 34.7, "LDA": 29.7, "HSE06": 31.2}], "agreement": {"margin": 0.3, "all methods": {"on_each_member's_sign": {"agree": 3, "disagree": 0}, "on_each_pair's_order": {"agree": 3, "disagree": 0}}, "r²SCAN against r²SCAN+rVV10": {"on_each_member's_sign": {"agree": 3, "disagree": 0}, "on_each_pair's_order": {"agree": 3, "disagree": 0}, "mean_difference": 0.367, "mean_absolute_difference_as_percent_of_the_mean_size": 2.4, "mean_absolute_difference_in_changes_between_members_as_percent_of_their_mean_size": 14.8}, "PBEsol against r²SCAN+rVV10": {"on_each_member's_sign": {"agree": 3, "disagree": 0}, "on_each_pair's_order": {"agree": 3, "disagree": 0}, "mean_difference": 1.2, "mean_absolute_difference_as_percent_of_the_mean_size": 4.2, "mean_absolute_difference_in_changes_between_members_as_percent_of_their_mean_size": 5.7}, "LDA against r²SCAN+rVV10": {"on_each_member's_sign": {"agree": 3, "disagree": 0}, "on_each_pair's_order": {"agree": 3, "disagree": 0}, "mean_difference": -1.87, "mean_absolute_difference_as_percent_of_the_mean_size": 6.5, "mean_absolute_difference_in_changes_between_members_as_percent_of_their_mean_size": 40.9}, "HSE06 against r²SCAN+rVV10": {"on_each_member's_sign": {"agree": 3, "disagree": 0}, "on_each_pair's_order": {"agree": 3, "disagree": 0}, "mean_difference": -1.03, "mean_absolute_difference_as_percent_of_the_mean_size": 3.6, "mean_absolute_difference_in_changes_between_members_as_percent_of_their_mean_size": 27.3}}}, {"quantity": "the polar phase's e33, in C/m²", "methods_and_checks": ["DFT, for one domain at 0 K, from structures that the learned potential PET-MAD proposed. Each functional has its own relaxations. Signs are for an axis along the polarisation, as counted from the fluorite structure. This quantity wasn't checked against measurements in HfO2 or ZrO2."], "members": [{"member": "n = 0 (Zr32O64)", "r²SCAN+rVV10": -1.66, "r²SCAN": -1.48, "PBEsol": -1.56, "LDA": -1.78, "HSE06": -1.41}, {"member": "n = 1 (Zr30GeTiO64)", "r²SCAN+rVV10": -2.04, "r²SCAN": -1.79, "PBEsol": -1.93, "LDA": -2.02, "HSE06": -1.69}, {"member": "n = 2 (Zr28Ge2Ti2O64)", "note": "In r²SCAN+rVV10, r²SCAN and HSE06 the polar cell lies 34 to 37% of the way from the pure phase to the tetragonal phase, so its piezoelectric constants can be far from an undistorted one's. The polar phase's ions don't respond linearly to fields of ±1 MV/cm in r²SCAN+rVV10, so its linear values may hold only for much smaller ones.", "r²SCAN+rVV10": -2.23, "r²SCAN": -2.0, "PBEsol": -2.76, "LDA": -2.52, "HSE06": -2.12}], "agreement": {"margin": 0.015, "all methods": {"on_each_member's_sign": {"agree": 3, "disagree": 0}, "on_each_pair's_order": {"agree": 3, "disagree": 0}}, "r²SCAN against r²SCAN+rVV10": {"on_each_member's_sign": {"agree": 3, "disagree": 0}, "on_each_pair's_order": {"agree": 3, "disagree": 0}, "mean_difference": 0.22, "mean_absolute_difference_as_percent_of_the_mean_size": 11.1, "mean_absolute_difference_in_changes_between_members_as_percent_of_their_mean_size": 12.3}, "PBEsol against r²SCAN+rVV10": {"on_each_member's_sign": {"agree": 3, "disagree": 0}, "on_each_pair's_order": {"agree": 3, "disagree": 0}, "mean_difference": -0.107, "mean_absolute_difference_as_percent_of_the_mean_size": 12.5, "mean_absolute_difference_in_changes_between_members_as_percent_of_their_mean_size": 112.3}, "LDA against r²SCAN+rVV10": {"on_each_member's_sign": {"agree": 3, "disagree": 0}, "on_each_pair's_order": {"agree": 3, "disagree": 0}, "mean_difference": -0.13, "mean_absolute_difference_as_percent_of_the_mean_size": 7.3, "mean_absolute_difference_in_changes_between_members_as_percent_of_their_mean_size": 54.4}, "HSE06 against r²SCAN+rVV10": {"on_each_member's_sign": {"agree": 3, "disagree": 0}, "on_each_pair's_order": {"agree": 3, "disagree": 0}, "mean_difference": 0.237, "mean_absolute_difference_as_percent_of_the_mean_size": 12.0, "mean_absolute_difference_in_changes_between_members_as_percent_of_their_mean_size": 42.1}}}, {"quantity": "the polar phase's d33 with its plane clamped, in pm/V", "methods_and_checks": ["DFT, for one domain at 0 K, from structures that the learned potential PET-MAD proposed. Each functional has its own relaxations. Signs are for an axis along the polarisation, as counted from the fluorite structure. This quantity wasn't checked against measurements in HfO2 or ZrO2."], "members": [{"member": "n = 0 (Zr32O64)", "r²SCAN+rVV10": -4.43, "r²SCAN": -3.9, "PBEsol": -4.29, "LDA": -4.76, "HSE06": -3.56}, {"member": "n = 1 (Zr30GeTiO64)", "r²SCAN+rVV10": -5.62, "r²SCAN": -4.79, "PBEsol": -5.49, "LDA": -5.47, "HSE06": -4.35}, {"member": "n = 2 (Zr28Ge2Ti2O64)", "note": "In r²SCAN+rVV10, r²SCAN and HSE06 the polar cell lies 34 to 37% of the way from the pure phase to the tetragonal phase, so its piezoelectric constants can be far from an undistorted one's. The polar phase's softest strain has a modulus of 30 GPa in r²SCAN+rVV10, 22 GPa in r²SCAN, 43 GPa in PBEsol, 62 GPa in LDA and 17 GPa in HSE06, so the constants d that involve it are uncertain. The polar phase's ions don't respond linearly to fields of ±1 MV/cm in r²SCAN+rVV10, so its linear values may hold only for much smaller ones.", "r²SCAN+rVV10": -6.39, "r²SCAN": -6.04, "PBEsol": -8.26, "LDA": -6.97, "HSE06": -6.29}], "agreement": {"margin": 0.05, "all methods": {"on_each_member's_sign": {"agree": 3, "disagree": 0}, "on_each_pair's_order": {"agree": 3, "disagree": 0}}, "r²SCAN against r²SCAN+rVV10": {"on_each_member's_sign": {"agree": 3, "disagree": 0}, "on_each_pair's_order": {"agree": 3, "disagree": 0}, "mean_difference": 0.57, "mean_absolute_difference_as_percent_of_the_mean_size": 10.4, "mean_absolute_difference_in_changes_between_members_as_percent_of_their_mean_size": 24.5}, "PBEsol against r²SCAN+rVV10": {"on_each_member's_sign": {"agree": 3, "disagree": 0}, "on_each_pair's_order": {"agree": 3, "disagree": 0}, "mean_difference": -0.533, "mean_absolute_difference_as_percent_of_the_mean_size": 13.0, "mean_absolute_difference_in_changes_between_members_as_percent_of_their_mean_size": 102.6}, "LDA against r²SCAN+rVV10": {"on_each_member's_sign": {"agree": 3, "disagree": 0}, "on_each_pair's_order": {"agree": 3, "disagree": 0}, "mean_difference": -0.253, "mean_absolute_difference_as_percent_of_the_mean_size": 6.4, "mean_absolute_difference_in_changes_between_members_as_percent_of_their_mean_size": 37.2}, "HSE06 against r²SCAN+rVV10": {"on_each_member's_sign": {"agree": 3, "disagree": 0}, "on_each_pair's_order": {"agree": 3, "disagree": 0}, "mean_difference": 0.747, "mean_absolute_difference_as_percent_of_the_mean_size": 13.6, "mean_absolute_difference_in_changes_between_members_as_percent_of_their_mean_size": 59.7}}}, {"quantity": "the tetragonal phase's mean static permittivity", "methods_and_checks": ["DFT, for one domain at 0 K, from structures that the learned potential PET-MAD proposed. Each functional has its own relaxations. Against measurements, the static permittivity of stress-free cells in r²SCAN+rVV10 had errors of −31 to +145% (8 values) in HfO2 and its alloys and −11 to +27% (6 values) in ZrO2 and its alloys."], "members": [{"member": "n = 0 (Zr32O64)", "r²SCAN+rVV10": 48.7, "r²SCAN": 56.8, "PBEsol": 51.5, "LDA": 40.2, "HSE06": 52.3}, {"member": "n = 1 (Zr30GeTiO64)", "note": "Its own record lists a doubt. In r²SCAN+rVV10 the tetragonal cell would deform if it were wholly free, so its permittivity is only that of a held cell. The other methods weren't tested for that.", "PBEsol": 48.2, "LDA": 37.3, "HSE06": 48.2}, {"member": "n = 2 (Zr28Ge2Ti2O64)", "note": "In r²SCAN and HSE06 the tetragonal cell has distorted with the cell's own period, and only 68 to 75% of the Hf and Zr that could have eight bonds keep them. That can halve its permittivity. The other methods are in a less distorted form.", "r²SCAN+rVV10": 43.3, "r²SCAN": 42.6, "PBEsol": 44.0, "LDA": 38.1, "HSE06": 39.0}]}, {"quantity": "the monoclinic phase's mean static permittivity", "methods_and_checks": ["DFT, for one domain at 0 K, from structures that the learned potential PET-MAD proposed. Each functional has its own relaxations. Against measurements, the static permittivity of stress-free cells in r²SCAN+rVV10 had errors of −31 to +145% (8 values) in HfO2 and its alloys and −11 to +27% (6 values) in ZrO2 and its alloys."], "members": [{"member": "n = 0 (Zr32O64)", "r²SCAN+rVV10": 19.8, "r²SCAN": 20.1, "PBEsol": 20.6, "LDA": 19.5, "HSE06": 19.2}, {"member": "n = 1 (Zr30GeTiO64)", "r²SCAN+rVV10": 20.5, "r²SCAN": 21.0, "PBEsol": 21.3, "LDA": 20.1, "HSE06": 20.2}, {"member": "n = 2 (Zr28Ge2Ti2O64)", "r²SCAN+rVV10": 21.8, "r²SCAN": 22.2, "PBEsol": 22.9, "LDA": 21.1, "HSE06": 22.2}], "agreement": {"margin": 0.2, "all methods": {"on_each_member's_sign": {"agree": 3, "disagree": 0}, "on_each_pair's_order": {"agree": 3, "disagree": 0}}, "r²SCAN against r²SCAN+rVV10": {"on_each_member's_sign": {"agree": 3, "disagree": 0}, "on_each_pair's_order": {"agree": 3, "disagree": 0}, "mean_difference": 0.4, "mean_absolute_difference_as_percent_of_the_mean_size": 1.9, "mean_absolute_difference_in_changes_between_members_as_percent_of_their_mean_size": 10.0}, "PBEsol against r²SCAN+rVV10": {"on_each_member's_sign": {"agree": 3, "disagree": 0}, "on_each_pair's_order": {"agree": 3, "disagree": 0}, "mean_difference": 0.9, "mean_absolute_difference_as_percent_of_the_mean_size": 4.3, "mean_absolute_difference_in_changes_between_members_as_percent_of_their_mean_size": 15.0}, "LDA against r²SCAN+rVV10": {"on_each_member's_sign": {"agree": 3, "disagree": 0}, "on_each_pair's_order": {"agree": 3, "disagree": 0}, "mean_difference": -0.467, "mean_absolute_difference_as_percent_of_the_mean_size": 2.3, "mean_absolute_difference_in_changes_between_members_as_percent_of_their_mean_size": 20.0}, "HSE06 against r²SCAN+rVV10": {"on_each_member's_sign": {"agree": 3, "disagree": 0}, "on_each_pair's_order": {"agree": 3, "disagree": 0}, "mean_difference": -0.167, "mean_absolute_difference_as_percent_of_the_mean_size": 2.1, "mean_absolute_difference_in_changes_between_members_as_percent_of_their_mean_size": 50.0}}}]}